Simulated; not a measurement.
{"material": "amorphous Zn₈₀Si₂₀ oxide", "nominal_atomic_percent": {"O": 54.55, "Si": 9.09, "Zn": 36.36}, "how_its_cells_were_made": "The learned potential PET-MAD-S 1.6 cooled 6 melts of about 99 atoms (starting temperature 3500 to 3900 K) at 77 to 87 K/ps, with its pressure corrected to DFT's, to 45% of their starting temperature, and then to 300 K in a few ps. VASP, in r²SCAN+rVV10 without spin, then relaxed each glass's atoms and volume at 0 K. Springs kept the hot anions from pairing. So fast a quench leaves more disorder than a real glass has, and the composition may really crystallise or unmix.", "cell": "Number 3 of 6. One cell's values scatter about the glass's.", "atoms_in_the_cell": {"O": 54, "Si": 9, "Zn": 36}, "structure": {"method": "A learned potential's quench, last relaxed in r²SCAN+rVV10 by our DFT code.", "cubic_cell_side_angstrom": 10.676, "positions_angstrom": {"O": [[10.5, 10.1, 9.71], [8.98, 10.33, 6.85], [9.73, 8.03, 8.39], [3.3, 2.22, 0.76], [7.64, 2.41, 2.97], [4.93, 3.61, 4.36], [2.64, 1.7, 5.77], [1.56, 8.09, 9.47], [0.86, 3.83, 8.08], [7.05, 3.34, 10.65], [0.82, 0.9, 2.02], [6.59, 8.97, 1.44], [4.9, 8.74, 4.52], [2.95, 10.04, 1.39], [0.98, 6.52, 6.99], [0.84, 8.87, 2.5], [4.33, 4.75, 0.86], [1.21, 9.88, 6.71], [6.71, 8.04, 7.25], [1.52, 5.01, 0.46], [5.66, 0.99, 0.5], [8.83, 0.45, 1.36], [9.7, 1.88, 8.22], [2.34, 10.52, 3.89], [5.92, 4.75, 6.74], [0.42, 6.04, 2.87], [10.02, 7.85, 0.34], [1.99, 3.83, 3.01], [7.52, 10.11, 4.64], [8.54, 7.9, 2.76], [5.14, 8.08, 9.93], [2.56, 7.31, 4.5], [9.96, 0.57, 4.58], [0.19, 2.59, 10.5], [3.28, 4.44, 6.17], [4.37, 2.48, 8.67], [9.2, 4.19, 9.15], [3.09, 7.05, 1.09], [6.9, 10.56, 8.75], [7.09, 5.66, 9.34], [8.61, 5.16, 6.48], [9.78, 8.6, 5.17], [10.03, 3.57, 2.84], [1.87, 1.25, 8.43], [6.69, 5.44, 2.67], [8.75, 5.19, 0.81], [3.48, 5.79, 9.42], [3.83, 10.1, 9.23], [0.56, 4.51, 5.07], [5.18, 0.72, 3.52], [4.8, 6.15, 4.83], [3.77, 7.68, 6.81], [4.76, 10.44, 6.65], [6.87, 1.96, 6.35]], "Si": [[10.67, 8.47, 9.67], [4.02, 7.56, 5.19], [10.43, 3.11, 9.03], [9.05, 10.06, 5.24], [4.8, 4.72, 5.62], [1.7, 10.25, 2.43], [8.0, 4.59, 10.18], [0.53, 4.48, 3.47], [3.01, 5.62, 0.31]], "Zn": [[6.44, 1.94, 4.39], [2.85, 3.04, 4.51], [3.12, 1.16, 9.86], [5.93, 9.87, 10.43], [0.2, 0.33, 7.99], [10.5, 6.03, 0.86], [7.32, 1.66, 1.14], [6.97, 7.15, 2.09], [0.19, 8.23, 6.73], [6.24, 9.78, 3.09], [4.23, 0.87, 1.82], [7.26, 6.21, 7.35], [5.03, 4.62, 2.64], [10.47, 0.77, 0.35], [3.23, 8.71, 10.57], [2.42, 6.83, 8.19], [9.56, 1.57, 2.95], [2.85, 10.38, 7.57], [5.04, 2.94, 10.46], [5.42, 1.15, 7.85], [10.42, 4.99, 6.94], [1.96, 5.77, 5.54], [2.63, 2.87, 7.55], [1.62, 3.05, 1.13], [2.08, 7.36, 2.64], [8.17, 4.26, 2.5], [3.93, 0.2, 4.93], [8.1, 9.06, 8.19], [5.37, 6.21, 9.83], [4.95, 8.69, 8.1], [6.26, 9.31, 5.87], [1.12, 0.52, 5.25], [8.04, 1.14, 7.73], [7.58, 3.66, 6.47], [10.19, 7.73, 3.53], [8.76, 9.19, 1.41]]}}, "density": {"method": "The volume that VASP's r²SCAN+rVV10 gave after the learned potential's quench.", "known_error": "It was 4% from the measured density (root mean square) in 45 oxide glasses and dense films.", "g_per_cm3": 4.74}, "thermal_conductivity": {"method": "Calculated by the harmonic theory of Allen and Feldman, in r²SCAN+rVV10 without spin, by our plane-wave PAW DFT code. That relaxed the cell's atoms again at its volume, to 0.003 eV/Å, and found its force constants by perturbation theory, at 500 eV and Γ. They were interpolated to 4×4×4 wavevectors, with the long-ranged forces of the Born charges. A mode's diffusivity sums its couplings to the others by the heat flux, and we gave that sum's delta function a Gaussian's standard deviation of 1 meV, which is four spacings of the lower half of the modes. The modes have Bose–Einstein statistics, and the structure is frozen at every temperature. Anharmonicity, the long free paths of sound waves, any electrons' heat and a film's interfaces are left out.", "known_error": "It usually reads low, and it failed its check on films. For about 55 bulk oxide glasses at room temperature, it gave a median 0.8 of the measured value, and 0.65 to 1.1 for eight in ten. About a quarter of those were measured as diffusivities, which we multiplied by our own heat capacities. For 19 oxide and nitride films the median was 0.8 too, but that range was 0.5 to 1.6, and it predicted the changes between one laboratory's films no better than assuming none. In–Zn and In–Ga–Zn oxides read 0.45 to 0.75, and no oxide of Hf or Zr could be checked. Other temperatures are nearly unchecked, and the cold values can be much lower still, as Si₃N₄'s was at 100 K.", "at_300_k_w_per_m_k": 0.674, "along_x_y_and_z_at_300_k_w_per_m_k": [0.699, 0.671, 0.654], "by_temperature_w_per_m_k": {"100 K": 0.425, "150 K": 0.53, "200 K": 0.597, "250 K": 0.643, "300 K": 0.674, "400 K": 0.715, "500 K": 0.738, "600 K": 0.752}}, "dielectric_response": {"method": "Perturbation theory in r²SCAN+rVV10 by our DFT code, on a shifted 2×2×2 mesh, with the ions' part from the harmonic modes at Γ. One soft mode can dominate that part in a cell.", "known_error": "These weren't themselves checked against measurements. In 356 oxide cells both constants were a median 2% above those of a method in VASP, whose static constant erred by about 25% against measured oxides. That one was 1.6 to 1.8 times too high for five of nine films with much La or Zr, and only 0.4 to 0.6 of the four highest measured constants, those of Nb₂O₅, SrTa₂O₆, LaLuO₃ and a bismuth borate.", "electronic_dielectric_constant": 3.51, "static_dielectric_constant": 12.6, "mean_born_charges_e": {"O": -1.9, "Si": 3.17, "Zn": 2.06}}, "run_times": ["r²SCAN+rVV10 relaxation, perturbation theory with a field and Allen–Feldman sums in our DFT code (99 atoms): 556 s on 16 vCPUs (AMD EPYC)."]}